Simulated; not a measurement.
{"formula": "Ga3AlP4", "space_group": "P-43m", "property": "a dopant's or impurity's charge states, levels and formation energy", "of": {"defect": "Y on Ga's site"}, "series": ["Guests on Ga's site in Ga3AlP4 (P-43m)", "Y on Ga's site in different crystals"], "results": {"r²SCAN": {"method": {"name": "r²SCAN supercell at one k-point, searched from several starting structures in PBEsol, corrected for its size, and set against HSE06's band edges, with the energies of the states that are stable or nearly so from a larger supercell of 96 atoms", "program": "VASP 6.6.1 for the supercells and the alignment of the band edges, and our DFT code for the host's permittivities, gap in HSE06 and competing phases, with our own scripts for the search, the relaxations and the size correction", "known_error": "As it's run here, against 16 measured levels of s and p elements on a site (12 in Si or Ge), this method was 0.09 eV off on average, or 7% of the gap (34% at worst), where guessing mid-gap is 31% off. That passed our mark. It gave no value for 2 more. The tests of the method as it's run here weren't blind: the calculation, and our rules for which values count, were refined after results on those cases had been seen, though nothing was fitted to them. Formation energies were checked only for 8 interstitial 3d metals in Si, and were 0.43 eV (16%) from measured ones on average, and mostly too low.", "formation_energies": "They are VASP's, all raised by 0.01 eV, which is our DFT code's difference from it on single points at a charge of 0, each with its own elements. That is because VASP's PAW files here are lighter."}, "values": {"host_band_gap_in_HSE06_eV": 2.29, "stable_charges": [0], "transition_levels": [], "formation_energy_with_fermi_level_at_valence_band_top_eV": {"+1": 3.0, "0": 2.46, "-1": 5.01, "-2": 7.79}, "formation_energy_with_fermi_level_in_mid_gap_eV": 2.46, "growth_for_these_energies": {"favours_the_defect": "most", "chemical_potentials_from_elements_at_0_K_eV": {"Y": -2.7, "Ga": 0.0}, "in_equilibrium_with": ["solid GaP from the Materials Project", "solid YP from the Materials Project"]}}, "bader_charges": {"method": "Bader's partition of r²SCAN's density in our DFT code, on VASP's structures and spins, in units of e. They are usually much smaller than formal charges.", "by_the_cell's_charge": {"0": {"guest": 1.85, "atom_that_it_replaces": 0.92, "nearest_neighbours": [{"element": "P", "count": 4, "mean_charge": -1.49, "in_the_perfect_crystal": -1.24}]}}}, "second_code": {"method": "Our DFT code repeated the stable states in r²SCAN as single points on VASP's structures and spins, with its own PAW files and its own energies of the elements. It then searched each for a lower electronic state, with the spin free and the atoms held. The structures, the band edges, any change in a larger supercell and any hydrogen-like estimate are taken from the first calculation, so those aren't checked.", "formation_energy_from_the_elements_in_mid_gap": {"VASP_eV": -0.24, "dft_eV": -0.24, "difference_as_percent": 2.1}, "search_by_charge": {"0": "It found no state more than 0.05 eV lower."}}}, "HSE06": {"method": {"name": "HSE06 supercell at one k-point, with the atoms relaxed from where r²SCAN left them after a search in PBEsol, and corrected for its size, with r²SCAN's changes of energy in a larger supercell of 96 atoms", "program": "Our DFT code, after the semilocal runs in VASP 6.6.1, with our own scripts for the search, the relaxations and the size correction", "known_error": "As it's run here, against 18 measured levels of s and p elements on a site (13 in Si or Ge), this method was 0.08 eV off on average, or 9% of the gap (36% at worst), and mostly too high, where guessing mid-gap is 32% off. That passed our mark. The tests of the method as it's run here weren't blind: the calculation, and our rules for which values count, were refined after results on those cases had been seen, though nothing was fitted to them."}, "values": {"host_band_gap_eV": 2.29, "stable_charges": [0], "transition_levels": []}, "second_code": {"method": "For a random sample, VASP repeated this study in HSE06 with its own PAW files, from the same structures of r²SCAN's, which it relaxed. It shares the host's gap, the step from the supercell's k-point to the valence-band top, the permittivity and r²SCAN's changes in a larger supercell. It tried only the spins that r²SCAN had, and made no search for a lower state.", "formation_energy_from_the_elements_in_mid_gap": {"dft_eV": -0.2, "VASP_eV": -0.22, "difference_as_percent": -9.0}, "result": "Neither code has a settled deep level."}}, "DD-RSH-CAM": {"method": {"name": "DD-RSH-CAM supercell at one k-point, with the atoms relaxed from where r²SCAN left them after a search in PBEsol, and corrected for its size, with r²SCAN's changes of energy in a larger supercell of 96 atoms", "program": "Our DFT code, after the semilocal runs in VASP 6.6.1, with our own scripts for the search, the relaxations and the size correction", "known_error": "As it's run here, against 16 measured levels of s and p elements on a site (13 in Si or Ge), this method was 0.10 eV off on average, or 10% of the gap (42% at worst), and mostly too high, where guessing mid-gap is 31% off. That passed our mark. It gave no value for 2 more. The tests of the method as it's run here weren't blind: the calculation, and our rules for which values count, were refined after results on those cases had been seen, though nothing was fitted to them."}, "values": {"host_band_gap_eV": 2.37, "stable_charges": [0], "transition_levels": []}, "second_code": {"method": "For a random sample, VASP repeated this study in DD-RSH-CAM with its own PAW files, from the same structures of r²SCAN's, which it relaxed. It shares the host's gap, the step from the supercell's k-point to the valence-band top, the permittivity and r²SCAN's changes in a larger supercell. It tried only the spins that r²SCAN had, and made no search for a lower state."}}}, "agreement": "The functionals r²SCAN, HSE06 and DD-RSH-CAM agree that this defect stays neutral, with no donor or acceptor level. These results aren't independent: the hybrids start from r²SCAN's structures and spins, or from each other's, and try no other charge, and r²SCAN takes HSE06's band edges.", "formation_energy_from_the_elements_in_mid_gap": {"about": "The guest comes from its element at 0 K, and any atom that it replaces returns to its own, so no compound limits their chemical potentials. The Fermi level is in the middle of HSE06's gap, and each method has its own lowest charge there. The elements have r²SCAN's structures and magnetic orders in each method, but for weak moments and moves worth under 0.05 eV, and any change that r²SCAN found in a larger supercell is added in each. Unless it's noted otherwise, the r²SCAN and rev-vdW-DF2 values are VASP's, shifted by our DFT code's difference from it on single points in r²SCAN. The HSE06 value comes from the same code and supercells as its levels, with no dispersion forces. The rev-vdW-DF2 value comes from single points in VASP on r²SCAN's structures and spins, at each charge within 0.5 eV of the lowest in r²SCAN. HSE06's and rev-vdW-DF2's formation energies haven't been checked against measurements. HSE06's value rests on elemental Y, and a hybrid is poorly suited to a metal with partly filled d bands.", "r²SCAN": {"program": "VASP, shifted towards our DFT code", "charge": 0, "energy_eV": -0.24}, "HSE06": {"program": "our DFT code", "charge": 0, "energy_eV": -0.2, "by_charge_with_fermi_level_at_valence_band_top_eV": {"0": -0.2}}, "rev-vdW-DF2": {"program": "VASP, shifted towards our DFT code", "charge": 0, "energy_eV": -0.02}, "agreement": {"on_the_sign": "too near zero to tell", "spread_eV": 0.22, "spread_as_percent_of_the_mean_size": 143}}, "explaining_quantities": {"about": "These are for the first supercell, and the charges that came out stable, except those whose energy is only an estimate. Each functional relaxes from the last one's structure, and stops once it's predicted to gain under 8 meV more (16 in r²SCAN, after its first step), so distances may be a few hundredths of an Å off its own minimum, or still the last one's. One k-point can split bonds that should be equal, by as much as 6% for a soft centre in a narrow gap, and so a splitting of that size doesn't show a real distortion. A guest's move off its site may be false too. Orbitals are Kohn–Sham ones at the supercell's one k-point, which misses the band edges, and count from that functional's own valence-band top with no correction for the cell's charge, so they aren't transition levels. The nearest atoms needn't all be bonded.", "host_band_edges_on_r²SCAN's_structure_with_the_mean_potentials_aligned": {"r²SCAN": {"valence_band_top_eV": 0.0, "conduction_band_bottom_eV": 1.89}, "HSE06": {"valence_band_top_eV": -0.26, "conduction_band_bottom_eV": 2.03}}, "host_static_permittivity_in_r²SCAN_principal_values": [10.9, 10.9, 10.9], "r²SCAN": {"moments_and_shares": "within VASP's atomic spheres", "nearest_atoms_of_the_replaced_atom_Å": {"P": [2.36, 2.36, 2.36, 2.36]}, "by_charge": {"0": {"nearest_atoms_Å": {"P": [2.65, 2.65, 2.66, 2.66]}, "guest_off_its_site_Å": 0.05, "largest_move_of_a_host_atom_Å": 0.31, "the_cell's_moment_μB": 0, "highest_filled_orbital": {"eV": -0.48, "percent_on_the_guest": 15}, "lowest_empty_orbital": {"eV": 2.06, "percent_on_the_guest": 18}}}}, "HSE06": {"moments_and_shares": "Hirshfeld's and Voronoi's, in our DFT code", "nearest_atoms_of_the_replaced_atom_Å": {"P": [2.36, 2.36, 2.36, 2.36]}, "by_charge": {"0": {"nearest_atoms_Å": {"P": [2.63, 2.63, 2.64, 2.64]}, "guest_off_its_site_Å": 0.04, "largest_move_of_a_host_atom_Å": 0.29, "the_cell's_moment_μB": 0, "highest_filled_orbital": {"eV": -0.54, "percent_on_the_guest": 6}, "lowest_empty_orbital": {"eV": 2.49, "percent_on_the_guest": 7}}}}, "DD-RSH-CAM": {"moments_and_shares": "Hirshfeld's and Voronoi's, in our DFT code", "nearest_atoms_of_the_replaced_atom_Å": {"P": [2.37, 2.37, 2.37, 2.37]}, "by_charge": {"0": {"nearest_atoms_Å": {"P": [2.63, 2.63, 2.63, 2.63]}, "guest_off_its_site_Å": 0.04, "largest_move_of_a_host_atom_Å": 0.28, "the_cell's_moment_μB": 0, "highest_filled_orbital": {"eV": -0.53, "percent_on_the_guest": 6}, "lowest_empty_orbital": {"eV": 2.61, "percent_on_the_guest": 6}}}}}, "structure": {"host": {"relaxed_in": "r²SCAN", "relaxed_by": "our DFT code", "cell": {"a": 5.459}, "sites": [["Ga", "3c", 0, 0.5, 0.5], ["Al", "1a", 0, 0, 0], ["P", "4e", 0.25, 0.25, 0.25]], "starting_structure": "an ordered model of a disordered alloy, made by putting other elements into a structure from the Materials Project or the Crystallography Open Database and relaxing it with the learned potential PET-OMat"}, "defect_in_r²SCAN": {"supercell_vectors_Å": [[-5.459, -5.459, 5.459], [-5.459, 5.459, 5.459], [-5.459, 0.0, -10.919]], "the_16_nearest_atoms_from_the_guest_by_charge_Å": {"0": [["P", -1.53, 1.5, -1.56], ["P", 1.55, 1.5, 1.54], ["P", -1.51, -1.59, 1.5], ["P", 1.51, -1.57, -1.52], ["Ga", -2.77, -0.05, 2.75], ["Al", 0.02, 2.75, 2.77], ["Ga", -2.78, 2.74, -0.02], ["Ga", 2.8, 2.75, -0.01], ["Al", -0.01, 2.75, -2.79], ["Ga", 2.78, -0.05, -2.77], ["Ga", 2.79, -0.04, 2.78], ["Ga", -2.77, -0.04, -2.81], ["Al", 0.01, -2.82, 2.76], ["Ga", -2.78, -2.83, -0.01], ["Al", 0.01, -2.82, -2.79], ["Ga", 2.79, -2.83, -0.01]]}}}, "notes": {"on all the methods": ["Charges from +2 to −2 were calculated, in a supercell of 48 atoms whose images lie 9.5 Å apart. There, at one mean-value k-point, away from Γ, VASP relaxed 26 defect structures with PBEsol, and then, with r²SCAN, the best at each charge that the defect held. A relaxation stops, often at its first step in the second functional, once it is predicted to gain under 4 meV more in the first or 8 meV in the second (16 after its first step), and that gain is counted. One that runs out of steps may have up to 50 meV left. The size correction (after Kumagai and Oba) uses a static permittivity of 10.9. Of the structures in PBEsol, 8 began from random distortions, at charges of 0 and −1. Where PBEsol left other forms near the best there, the lowest few were relaxed in r²SCAN too. That stage found no clearly lower state that is counted.", "An electron that might trap itself beside it wasn't sought.", "Only the nearest neighbours are listed, so longer bonds may be left out.", "Every value leaves out spin–orbit coupling, which in r²SCAN narrows the host's gap by 0.02 eV (1%).", "The host was relaxed with its symmetry kept. On a coarser k-mesh that both codes took, VASP's gap with the supercell's PAW files differs from our DFT code's in HSE06 by +0.000 eV (+0.0%), and in DD-RSH-CAM by +0.007 eV (+0.3%).", "DD-RSH-CAM's share of exact exchange comes from the electronic permittivity in r²SCAN, and wasn't made self-consistent. Fitted to the screening in the random-phase approximation on r²SCAN's bands, its inverse range is 1.25 Å⁻¹.", "The search can still miss a lower structure. In 91 settled defects of a random sample, twelve further random starting structures at each charge that they held lowered the least energy at some Fermi level by over 0.1 eV in 11, in r²SCAN's first supercell. The median of those falls was 0.4 eV (17% of the gap), and the largest 1.9 eV. Counting unstable charges too, 27 of 424 states fell by over 0.1 eV. This record's values include no such further random structures.", "To scale any error here, 0.1 eV is 4.4% of this crystal's gap in HSE06. The tests and other runs of ours that the methods' notes cite mostly used earlier builds of the programs."], "on r²SCAN": ["Aligned by the mean electrostatic potential, HSE06's valence-band top lies 0.26 eV below r²SCAN's, and its conduction-band bottom 0.14 eV above r²SCAN's, whose gap is 1.89 eV with the supercell's settings. Unless it is said below, a deep level stays put while those edges move, so its depth changes by that edge's shift.", "With r²SCAN, VASP also relaxed the states that are stable or nearly so in a larger supercell, of 96 atoms whose images lie 13.4 Å apart, and corrected them likewise. That changed their energies by +0.05 eV at 0 and +0.06 eV at −1. The results include those changes, while the structures are the first cell's. Any other charge takes the change of the nearest one that was repeated. Counting from the valence-band top, the first cell alone gave no level in the gap.", "The defect is neutral at every Fermi level, with no level in the gap. No negative state was found to be stable in the gap (though the crossing (0/−1) lies only 0.27 eV inside the conduction band).", "At a charge of 0, it has 4 P at 2.65 Å, where Ga had 4 P at 2.36 Å.", "These energies put the crystal 3 meV per atom above its competing phases of other formulas, which is within the functional's error, so it is taken as level with them, which narrows the chemical potentials' range or fixes them.", "With the Fermi level at the valence-band top, the formation energy is 3.84 eV at a charge of +2. By these runs that charge is never stable, and in a larger cell the defect may not keep it.", "The supercell's shape and volume were held, and the strain around this Y reaches its images, so the formation energies may be too high or too low.", "At a charge of +1, −1 and −2, where it isn't stable, the last carriers may be the band's own, which only so small a cell holds near the defect.", "The chemical potentials rest on energies at 0 K in r²SCAN, by our DFT code, of the elements, the host and any competing phases, each relaxed within its symmetry and searched for lower magnetic states in small cells. Those phases were picked from lists of known and predicted crystals by earlier calculations and learned potentials' estimates, so one may have been missed. Unmeasured cells that seem to be only the host with a little of the guest weren't counted.", "The formation energy depends only on the difference between the two chemical potentials, and other pairs may give the same."], "on HSE06": ["Our DFT code then relaxed the perfect cell and five of the defect's structures in HSE06, on the same lattice. The perfect cell's atoms hardly moved. The valence-band top and the gap of 2.29 eV are HSE06's by our DFT code for the crystal's own cell, whose atoms were relaxed likewise, but on a k-mesh and with its symmetry kept. That hardly changed the gap.", "At each structure's end our DFT code searched for a lower electronic state, with the net spin free. The atoms were held in that search, so it can miss a state that is lower only once they have moved. For the states that count it found none more than 0.03 eV lower.", "With r²SCAN, VASP also relaxed the states that are stable or nearly so in a larger supercell, of 96 atoms whose images lie 13.4 Å apart, and corrected them likewise. That changed their energies by +0.05 eV at 0 and +0.06 eV at −1. HSE06 wasn't run in that cell, and its energies at those charges are given the same changes. Any other charge takes the change of the nearest one that was repeated.", "The defect is neutral at every Fermi level, with no level found in the gap. No positive state was found to be stable in the gap (though the crossing (+1/0) lies only 0.41 eV inside the valence band). No negative state was found to be stable in the gap (though the crossing (0/−1) lies only 0.19 eV inside the conduction band).", "Counting from the valence-band top, the study from r²SCAN's energies, in the same gap, has no level in the gap.", "At a charge of 0, it has 4 P at 2.64 Å, where Ga had 4 P at 2.36 Å.", "The defect's own relaxation in HSE06 gained 0.01 eV at +2, 0.03 eV at +1, 0.01 eV at 0, 0.01 eV at −1 and 0.01 eV at −2."], "on DD-RSH-CAM": ["Our DFT code then relaxed the perfect cell and five of the defect's structures in DD-RSH-CAM, on the same lattice. The perfect cell's atoms moved by up to 0.01 Å, which gained 0.01 eV, and the defect's structures were given the same moves beforehand. The valence-band top and the gap of 2.38 eV are DD-RSH-CAM's by our DFT code for the crystal's own cell, whose atoms were relaxed likewise, but on a k-mesh and with its symmetry kept. That widened the gap by 0.01 eV. DD-RSH-CAM's share of exact exchange falls from 100% at short range to 11% at long range, which is the inverse of the crystal's electronic permittivity, and is half way between at 0.4 Å.", "At each structure's end our DFT code searched for a lower electronic state, with the net spin free. The atoms were held in that search, so it can miss a state that is lower only once they have moved. For the states that count it found none more than 0.03 eV lower.", "With r²SCAN, VASP also relaxed the states that are stable or nearly so in a larger supercell, of 96 atoms whose images lie 13.4 Å apart, and corrected them likewise. That changed their energies by +0.05 eV at 0 and +0.06 eV at −1. DD-RSH-CAM wasn't run in that cell, and its energies at those charges are given the same changes. Any other charge takes the change of the nearest one that was repeated.", "The defect is neutral at every Fermi level, with no level found in the gap. No positive state was found to be stable in the gap (though the crossing (+1/0) lies only 0.30 eV inside the valence band). No negative state was found to be stable in the gap (though the crossing (0/−1) lies only 0.14 eV inside the conduction band).", "Counting from the valence-band top, the study from r²SCAN's energies, in HSE06's gap of 2.3 eV, has no level in the gap.", "At a charge of 0, it has 4 P at 2.63 Å, where Ga had 4 P at 2.37 Å.", "The defect's own relaxation in DD-RSH-CAM gained 0.02 eV at +2, 0.04 eV at +1, 0.02 eV at 0, 0.02 eV at −1 and 0.02 eV at −2."]}, "run_times": ["HSE06 single point, with a search for lower states, in our DFT code (48 atoms): 96 s on 8 vCPUs (AMD EPYC).", "HSE06 relaxation, with a search for lower states, in our DFT code, 6 runs (48 atoms): 35 to 197 s each on 8 vCPUs (AMD EPYC).", "HSE06 band edges of the host in our DFT code (8 atoms): 6 s on 16 vCPUs (AMD EPYC).", "HSE06 relaxation of the host's own cell in our DFT code (8 atoms): 9 s on 8 vCPUs (AMD EPYC).", "HSE06 band edges of the host in our DFT code (8 atoms): 7 s on 8 vCPUs (AMD EPYC).", "DD-RSH-CAM single point, with a search for lower states, in our DFT code (48 atoms): 88 s on 8 vCPUs (AMD EPYC).", "DD-RSH-CAM relaxation, with a search for lower states, in our DFT code, 6 runs (48 atoms): 55 to 891 s each on 8 vCPUs (AMD EPYC, Intel Xeon).", "DD-RSH-CAM band edges of the host in our DFT code (8 atoms): 7 s on 16 vCPUs (AMD EPYC).", "DD-RSH-CAM relaxation of the host's own cell in our DFT code (8 atoms): 35 s on 8 vCPUs (Intel Xeon).", "DD-RSH-CAM band edges of the host in our DFT code (8 atoms): 15 s on 8 vCPUs (AMD EPYC).", "HSE06 single point of a reference in our DFT code, 2 runs (2 to 4 atoms): 20 to 23 s each on 8 vCPUs (AMD EPYC).", "r²SCAN single point, with a search for lower states, in our DFT code, 2 runs (48 atoms): 20 to 35 s each on 8 vCPUs (AMD EPYC, Intel Xeon).", "r²SCAN single point of a reference in our DFT code, 2 runs (2 to 4 atoms): 6 to 18 s each on 8 vCPUs (AMD EPYC, Intel Xeon)."]}